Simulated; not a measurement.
{"formula": "YMo16O44", "space_group": "P1", "property": "pair of antisites", "of": {"defect": "Mo and Y on each other's sites", "charge": 0}, "method": {"name": "r²SCAN+U (U = 2.7 eV on Mo) supercell, relaxed in a fixed cell", "program": "dft", "known_error": "It wasn't checked against measurement; in our tests larger cells changed it by up to 0.52 eV, and may change it by more where the two atoms aren't neighbours or leave their sites."}, "notes": ["Only the neutral defect was calculated, though in a crystal with a gap a charged one may cost less.", "An element's sites are numbered in the order in which the structure lists them.", "The remaining notes are on the crystal's structure and ground state.", "The gap in r²SCAN+U may be too narrow, but a U on Mo or W can also open a gap in a crystal that is really a metal.", "r²SCAN+U can choose the wrong magnetic order, or give one to a crystal that really has none.", "With a U, an order of the d orbitals can distort a crystal far more than it really does."], "caution": "Some of these results are doubtful; see the notes after them.", "structure": {"cell": {"a": 10.884, "b": 10.9, "c": 11.18, "alpha": 90.25, "beta": 118.83, "gamma": 119.95}, "sites": [["Y", "1a", 0, 0, 0], ["Mo", "1a", 0.1989, 0.3421, 0.625], ["Mo", "1a", 0.2303, 0.5761, 0.3822], ["Mo", "1a", 0.2544, 0.6285, 0.8704], ["Mo", "1a", 0.2725, 0.8376, 0.1505], ["Mo", "1a", 0.2786, 0.8586, 0.624], ["Mo", "1a", 0.2844, 0.1231, 0.8527], ["Mo", "1a", 0.2998, 0.1494, 0.4424], ["Mo", "1a", 0.313, 0.4349, 0.147], ["Mo", "1a", 0.6917, 0.57, 0.8525], ["Mo", "1a", 0.7057, 0.8534, 0.5582], ["Mo", "1a", 0.7222, 0.881, 0.1492], ["Mo", "1a", 0.7257, 0.1485, 0.3772], ["Mo", "1a", 0.7337, 0.163, 0.8497], ["Mo", "1a", 0.7545, 0.3763, 0.1284], ["Mo", "1a", 0.778, 0.4286, 0.6245], ["Mo", "1a", 0.8041, 0.655, 0.3771], ["O", "1a", 0.0009, 0.5258, 0.7486], ["O", "1a", 0.0077, 0.4795, 0.2538], ["O", "1a", 0.0436, 0.7697, 0.5039], ["O", "1a", 0.0922, 0.8396, 0.084], ["O", "1a", 0.1709, 0.0074, 0.9196], ["O", "1a", 0.1756, 0.0885, 0.255], ["O", "1a", 0.1755, 0.1994, 0.7428], ["O", "1a", 0.2048, 0.1983, 0.5082], ["O", "1a", 0.2265, 0.4622, 0.4958], ["O", "1a", 0.2312, 0.4787, 0.7439], ["O", "1a", 0.2325, 0.4971, 0.0002], ["O", "1a", 0.2407, 0.4457, 0.2579], ["O", "1a", 0.2457, 0.2525, 0.0832], ["O", "1a", 0.2607, 0.7227, 0.4917], ["O", "1a", 0.2709, 0.7125, 0.2519], ["O", "1a", 0.2778, 0.7786, 0.006], ["O", "1a", 0.279, 0.7568, 0.7466], ["O", "1a", 0.3058, 0.022, 0.7478], ["O", "1a", 0.3152, 0.0048, 0.5051], ["O", "1a", 0.4584, 0.0208, 0.2623], ["O", "1a", 0.4657, 0.4451, 0.7507], ["O", "1a", 0.4921, 0.269, 0.9966], ["O", "1a", 0.4982, 0.6936, 0.4954], ["O", "1a", 0.5058, 0.3086, 0.507], ["O", "1a", 0.5149, 0.7348, 0.0021], ["O", "1a", 0.5381, 0.5559, 0.2498], ["O", "1a", 0.545, 0.9804, 0.7377], ["O", "1a", 0.6896, 0.997, 0.4959], ["O", "1a", 0.6973, 0.9791, 0.2523], ["O", "1a", 0.728, 0.2453, 0.2514], ["O", "1a", 0.7294, 0.2231, 0.9942], ["O", "1a", 0.7353, 0.2877, 0.7489], ["O", "1a", 0.7427, 0.2788, 0.5026], ["O", "1a", 0.7595, 0.7526, 0.9203], ["O", "1a", 0.764, 0.5667, 0.741], ["O", "1a", 0.7757, 0.5062, 0.9963], ["O", "1a", 0.7769, 0.5273, 0.2535], ["O", "1a", 0.7766, 0.541, 0.4988], ["O", "1a", 0.7989, 0.8062, 0.49], ["O", "1a", 0.8285, 0.8041, 0.2585], ["O", "1a", 0.8337, 0.9152, 0.7461], ["O", "1a", 0.8404, 0, 0.086], ["O", "1a", 0.9147, 0.1617, 0.9162], ["O", "1a", 0.9625, 0.2334, 0.4985]], "relaxed_in": "r²SCAN+U (U = 2.7 eV on Mo)", "starting_structure": "a calculated one from the Materials Cloud three-dimensional crystals database, as copied in the data set Massive Atomic Diversity"}, "values": {"energy_to_exchange_two_nearby_atoms_eV": null}, "ground_state": {"method": "r²SCAN+U", "program": "dft", "energy_above_hull_meV_per_atom": 3, "magnetic_order": "ferrimagnetic"}, "notes_on_the_results": {"notes": ["Those differ slightly, which adds to the error of any difference between the runs, and can by itself fail a check.", "Its energy isn't settled. Of the 10 atoms over 5.1 Å away, it moves 1 by more than the 0.5 Å that is allowed. The largest such move is O's 0.53 Å, so the supercell may be too small for it, or the crystal unstable. The crystal itself has a lower form, into which the defect lets it relax. With both atoms back on their own sites, the supercell of 61 atoms relaxes to 6 meV per atom under the crystal, or 0.34 eV in all. There Mo has moved furthest, by 0.27 Å, and to within 0.1 Å the space group is P1. It changes the moments of atoms over 5.1 Å away by up to 1.4 μB, so the supercell has left the crystal's magnetic state. It changes how the orbitals are filled over 5.1 Å away, so the supercell has left the crystal's state. In a supercell of 61 atoms that repeats every 10.9 Å, the calculation gave 1.82 eV for the exchange of Mo12–Y (6.15 Å). The swap is set against the supercell relaxed without it, which lies 0.34 eV under the undistorted crystal. The cell's net moment changed by +4.00 μB. A lone swap's energy in this crystal may be very different, so nothing here counts as a value. A learned potential (PET-OMat) finds the crystal itself ready to distort, as DFT does, so DFT started from the undistorted crystal. Other minima weren't looked for, and one may be lower.", "The remaining notes are on the crystal's structure and ground state.", "The crystal's relaxation began in space group R-3 with 61 atoms in the primitive cell, and didn't keep that symmetry."]}, "run_times": {"this_property": ["The learned potential PET-OMat, relaxations of a supercell with an antisite pair (61 atoms, 32 defect positions): 95 s on 16 vCPUs (Intel Xeon).", "r²SCAN+U relaxation in a fixed cell, 22 runs (61 atoms, 12 k-points, spin-polarised): from 59 s (6 steps) to 17 min (27 steps) on 16 vCPUs, summing to 2.3 h.", "r²SCAN+U single point, 22 runs (61 atoms, spin-polarised): from 30 s (12 k-points) to 4.5 min (48 k-points) on 16 vCPUs, summing to 34 min.", "r²SCAN+U single point (61 atoms, 12 k-points, spin-polarised): 78 s on 4 vCPUs (AMD EPYC 9R45).", "r²SCAN+U single point (61 atoms, 48 k-points, spin-polarised): 7 s on one H100 GPU.", "r²SCAN+U single point (61 atoms, 12 k-points, spin-polarised): 2.4 min on 16 vCPUs (Intel Xeon).", "r²SCAN+U relaxation in a fixed cell, with its SCF unconverged, 2 runs (61 atoms, 12 k-points, spin-polarised): 14 to 22 min each on 16 vCPUs (Intel Xeon).", "r²SCAN+U relaxation in a fixed cell, 2 runs (61 atoms, 12 k-points, spin-polarised): 76 min (13 steps) and 2.8 h (23 steps) on 32 vCPUs (Intel Xeon).", "Together these used 188 vCPU-hours and 7 s of an H100.", "Its runs, timed or not, include those on the perfect crystal."]}}